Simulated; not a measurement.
{"film": "amorphous In–Hf oxide (In:Hf = 5:1)", "defect": "one H in an oxygen vacancy", "series": "Single H atoms in oxygen vacancies in amorphous In–Hf oxide (In:Hf = 5:1), from site to site", "method": "Plane-wave PAW DFT in our DFT code, at the one k-point (¼, ¼, ¼) and at the film's own fixed lattice. r²SCAN found the structures, with the middle of a smooth cutoff at 330 eV in the searches and then at 540 eV. HSE06, DD-PBE0 and HISS are single points at those structures, at 510 eV. DD-PBE0 has 1/ε∞ = 0.243 of exact exchange, by the film's calculated ε∞, and HISS is a double range-separated hybrid. An even number of electrons was relaxed without spin, and then tested for a lower magnetic state in r²SCAN, but in the hybrids only at saddles with a narrow gap. \"HSE06, relaxed\" is no single point, but has each structure converged again in HSE06. At each charge DFT relaxed starting structures about the site, and for a full shell that stayed there a learned potential proposed more. The lowest form at the site was taken, which needn't be the lowest in the cell. Where hops were searched, it then settled, step by step, into any lower minimum that it reaches with its electrons kept, either over less than 0.2 eV or, if that minimum is no hop away, by a way no higher than its lowest hop. Values are for the settled form unless they say otherwise. Only forms with the H on metal were searched, and a hydroxyl beside trapped electrons may lie lower, as one did by 1.1 eV in r²SCAN in a cell of amorphous SnO₂. Further electrons count as the defect's if a metal within 4.2 Å of the H has a good share of them, so their trap may be a new bond beside it. Some starts at −1 moved metals, an O or the H by 1 to 3 Å to make room for one, and how fast such a form arises is unknown. The learned potential followed up only the first round of those starts, and only where that gave a new or lower form. A formation energy has the Fermi level at the conduction edge, counts O from ½O₂ and H from ½H₂ at rest, and has Kumagai and Oba's correction for a charge's images. A level (q/q′) is the Fermi level at which those charges tie. Levels are counted from the same method's conduction edge in the perfect cell, with its atoms at rest, so a negative one is in the gap and a positive one in the band. That edge is at Γ, from a 2×2×2 mesh. Electrons that spread over more than a quarter of the atoms are the band's, and give no value. Atoms' shares and charges, lengths and harmonic wavenumbers are r²SCAN's. A free energy adds the ideal gas and three modes for each atom that comes or goes, and no other change in the film's vibrations or edges. To see whether the glass itself had relaxed, each full shell's form was undone, with any missing O put back in the best of up to 25 holes. A form one hop away wasn't, and may include such a gain. It's the end of one of the lowest few hops, and others may end lower. A metal counts as bonded to O and to H within 2.65 and 2.45 Å for In and 2.75 and 2.45 Å for Hf. A bond to O is broken or made if it passes that by 0.15 Å on both sides. Coordinates are in Å from the O, the vacant site, the H or the middle of two H.", "film's_making": "The film is modelled by 6 cubic and periodic cells of 155 atoms, with no surface and no hydrogen of their own. They're fully oxidised (In at +3, Hf at +4), so no cation dopes them, and they have no carriers. A learned potential cooled each from a melt, at 30 K/ps from 1,900 to 700 K, at no pressure. Its cations began mixed at random, and cells so small can't show whether they would separate. 5 more of this film's cells were dropped for beginning to crystallise. r²SCAN relaxed the cells to zero pressure, though a cube keeps a shear stress, mostly of 1 to 2 GPa, and aged them: it put a vacancy (neutral, and +2) or a proton at each O, or a hydride beside each metal atom, relaxed, undid that and relaxed again, and kept forms that were over 0.04 eV lower with no O–O or metal–metal bond. A wider search can still find lower ones. A sputtered or ALD film isn't made so, and its structure may differ.", "known_errors": "A random sample of defects was repeated, across some tens of amorphous oxides of In or Sn with various other cations. At the same structures, 34 r²SCAN levels differed in VASP by 0.03 eV, and 70 formation energies by 0.05 (root mean squares; 2 and 4% of the gap). From each method's conduction edge, 136 levels lay on average 0.53 eV higher in r²SCAN than in the RPA with G₀W₀'s edge, and 0.38 higher in HSE06 (20 and 14% of G₀W₀'s gap). DD-PBE0's and HISS's differed from the RPA's by 2 and 4% of it (root mean squares), though their gaps are 19 and 23% wider. None of those was a one-electron level, or that of a hydroxyl's own search. The following tests are of the same methods in amorphous In–Ga–Zn oxides, and not in this film. At 34 sites r²SCAN's search was repeated with twice the effort and another seed. Of their 60 forms, 49 kept their energy within 0.05 eV. Seven came out lower, by up to 0.4 eV (about 30% of r²SCAN's gap), and four higher, by up to 0.75. Forms in five compositions were relaxed again in cells eight times as large, in r²SCAN at the lower cutoff and with no new search. Some bare vacancies then gave their electrons to the band, and fell by 0.4 to 1.5 eV (30% of r²SCAN's gap or more), so the small cell can hold forms that a film wouldn't. They were all three neutral ones whose filled level lay within 0.3 eV of the conduction edge, three of 13 from there to 0.7, and seven of nine at +1 within 0.6, but none of 13 deeper forms. With electrons kept at the defect, 39 levels moved by 0.05 eV (root mean square; 4% of that gap), and 81 formation energies by 0.06, but 20 others, in which more than five atoms move over 0.5 Å, by 0.18 (15%). Those tests were made before starts that rearrange the film were added at −1. With about twice the starts, that form's energy then stayed within 0.05 eV at 11 of 16 sites, fell at two, by up to 0.7 eV (about half of r²SCAN's gap), and rose at three, by up to 0.5. In cells eight times as large, 20 forms with two electrons trapped beside one H were relaxed again too. Five of the nine whose filled level lay over r²SCAN's conduction edge or within 0.3 eV of it gave them to the band, but none of 11 deeper ones. With their electrons kept, their levels moved by 0.05 eV (root mean square; 3% of r²SCAN's gap).", "lab_check": "Nothing that this method gives for defects in this film has been checked against measurements. Against six measured amorphous oxides with Sn or Mg, HSE06's gaps were on average 31% too narrow, and HISS's and DD-PBE0's 12 and 15% off (root mean squares). What follows is of the same method in oxides of In, Ga and Zn alone. We found no measured thermodynamic level or formation energy of this defect in an amorphous film, so those and their trends with composition are unchecked. In crystalline ZnO, r²SCAN makes H on an O site a shallow donor, as is observed. Five of hydrogen's harmonic wavenumbers in crystalline ZnO and In₂O₃ were 5.3% from measured ones in r²SCAN (root mean square, with the stretches' anharmonicity taken out), which just misses our bar of 5%. This defect's two were 8% low and 5% high. HSE06's gap of amorphous InGaZnO₄ is 21% under measured ones, and DD-PBE0's and HISS's are 8 to 9% over.", "cell": {"atoms": "In50 Hf10 O95", "side_Å": 12.62, "film's_density_g/cm³": 7.47}, "site": "cell 2, site 71 (In4), an O that was chosen at random, apart from its cell's others", "that_O_in_the_perfect_film": {"its_metals_(and_how_many_O_each_has)": "In at 2.14 Å (5 O), In at 2.18 Å (6 O), In at 2.21 Å (6 O), In at 2.37 Å (6 O)", "Bader_charge_e": -1.26, "electron's_potential_energy_over_the_mean_at_O_eV": 0.15, "atoms_within_3.5_Å_xyz": "O 0.00 0.00 0.00; In 1.99 0.64 0.48; In -1.68 -0.30 1.36; In -0.99 1.24 -1.54; In 0.65 -2.23 -0.48; O 0.31 -1.20 -2.36; O -1.10 -2.32 0.75; O -2.44 1.35 0.02; O 1.64 -0.41 2.25; O 0.97 1.65 -2.20; O 2.78 -0.34 -1.23; O -0.54 3.14 -0.48; O 1.39 2.44 1.59; O -1.25 1.06 2.94"}, "cell's_gap_eV": {"r²SCAN": 1.61, "HSE06": 2.57, "DD-PBE0": 3.2, "HISS": 3.48, "HSE06, relaxed": 2.61}, "calculated_static_permittivity_in_the_correction": 18.2, "charges": [{"charge": "+1", "starting_structures": "28", "hydrogen_is": "H on metal", "hydrogen": [{"nearest_O_Å": 2.506, "its_metals": "In at 2.03 Å (5 O), In at 2.13 Å (5 O), In at 2.16 Å (5 O)", "Bader_charge_e": -0.49}], "from_the_chosen_site_Å": 0.39, "film's_change": {"furthest_move": "O by 0.64 Å", "move_over_0.5_Å": "2 O", "bonds_broken": "1 In–O", "bonds_made": "2 In–O"}, "atoms_within_3.5_Å_xyz": "H 0.00 0.00 0.00; In -1.53 -0.58 1.21; In 2.09 0.39 0.22; In -0.82 0.98 -1.75; O -2.27 1.04 -0.17; O 1.40 1.15 -1.79; O -0.79 -2.46 0.48; O 1.67 -0.74 1.95; O 0.35 -1.40 -2.35; O -0.39 2.85 -0.67; O 1.55 2.13 1.43; In 1.04 -2.74 -0.66; O -1.07 0.78 2.77; O 2.66 -1.12 -1.16; In 1.00 0.82 3.19", "H's_wavenumbers_cm⁻¹": [1117, 917, 708], "formation_energy_eV": {"r²SCAN": 2.74, "HSE06": 2.69, "DD-PBE0": 2.99, "HISS": 3.33, "HSE06, relaxed": 2.74}, "of_which_the_images'_correction_in_r²SCAN_eV": 0.09, "to_add_for_a_free_energy_eV": {"for its O, against 0.2 bar of O₂": {"100 °C": -0.39}, "for its H, against 0.05 bar of H₂": {"100 °C": 0.29}, "note": "Those two gases can't be in equilibrium together. In H₂, water sets a far lower potential for O, which wasn't calculated."}}, {"charge": "0", "starting_structures": "4, of which 4 gave electrons to the conduction band"}, {"charge": "−1", "starting_structures": "68, of which 53 gave electrons to the conduction band, 1 trapped their charge elsewhere in the film, 1 went to another place or bonding and 11 were passed over, as undoing such a form left the glass itself lower", "hydrogen_is": "H on metal", "hydrogen": [{"nearest_O_Å": 2.469, "its_metals": "In at 1.98 Å (5 O), In at 1.99 Å (5 O)", "Bader_charge_e": -0.48}], "trapped_electrons": {"of_the_highest_filled_level": "In with 4 O has 19% (and gains 0.58 e), In with 6 O has 14% (and gains 0.40 e)", "closest_of_those_metals": "In–In at 2.89 Å, against 3.56 in the perfect film"}, "from_the_chosen_site_Å": 0.45, "film's_change": {"furthest_move": "O by 0.55 Å", "move_over_0.5_Å": "2 O", "bonds_broken": "1 In–O", "bonds_made": "1 In–O"}, "atoms_within_3.5_Å_xyz": "H 0.00 0.00 0.00; In -0.72 1.01 -1.54; In -1.35 -0.49 1.37; O -2.18 1.17 0.05; O -0.60 -2.41 0.73; O 0.52 -1.45 -2.18; In 2.56 0.73 0.33; O 1.93 -0.51 1.97; O -0.12 2.85 -0.33; In 1.20 -2.60 -0.44; O 1.04 1.39 -2.56; O 2.82 -0.96 -1.05; O -0.87 0.89 2.93", "H's_wavenumbers_cm⁻¹": [1127, 1036, 641], "trapped_electrons'_Kohn–Sham_level_eV": {"r²SCAN": 0.24, "HSE06": -0.12, "DD-PBE0": -0.72, "HISS": -0.48}, "formation_energy_eV": {"r²SCAN": 4.59, "HSE06": 4.29, "DD-PBE0": 4.01, "HISS": 4.46}, "of_which_the_images'_correction_in_r²SCAN_eV": 0.04, "to_add_for_a_free_energy_eV": {"for its O, against 0.2 bar of O₂": {"100 °C": -0.39}, "for its H, against 0.05 bar of H₂": {"100 °C": 0.29}, "note": "Those two gases can't be in equilibrium together. In H₂, water sets a far lower potential for O, which wasn't calculated."}}], "level_(+1/−1)_from_the_conduction_edge_eV": {"r²SCAN": 0.92, "HSE06": 0.8, "DD-PBE0": 0.51, "HISS": 0.56}, "stable_charge_at_the_conduction_edge,_before_any_hop": {"r²SCAN": "+1", "HSE06": "+1", "DD-PBE0": "+1", "HISS": "+1"}, "those_methods_agree_on_it": true, "formation_energy_of_this_site's_vacancy_with_no_H,_before_any_settling_elsewhere,_by_charge_eV": {"+2": {"r²SCAN": 2.44, "HSE06": 2.44, "DD-PBE0": 3.03, "HISS": 3.45, "HSE06, relaxed": 2.5}}, "energy_of_filling_it_from_H₂,_for_each_H,_with_electrons_at_the_conduction_edge_eV": {"from charge +2 to +1": {"r²SCAN": 0.3, "HSE06": 0.25, "DD-PBE0": -0.04, "HISS": -0.12, "HSE06, relaxed": 0.23}}, "notes": ["At charge −1, in r²SCAN and HSE06, the highest filled level lies over the conduction edge or within 0.3 eV of it, so in a larger cell the band may take its electrons.", "At charge −1, relaxing in HSE06 led to another structure, with a move of 0.7 Å, so that has no value."], "note_on_the_runs": "A run of rough relaxations has up to four, with the time of all and the steps of the longest.", "run_times": ["rough r²SCAN relaxations of a search, in our DFT code, 40 runs (155 atoms): 47 to 1,790 s each on 4 vCPUs (AMD EPYC, Intel Xeon).", "relaxations with a learned potential, and not DFT, 2 runs (155 atoms): 7 to 8 s each on one shared H100.", "r²SCAN relaxation and single point, in our DFT code, 3 runs (155 atoms): 281 to 350 s each on 8 vCPUs (AMD EPYC, Intel Xeon).", "single points in HSE06, DD-PBE0, HISS, with the search for lower states, in our DFT code, 3 runs (155 atoms): 50 to 110 s each on one H100.", "HSE06 relaxation and single point, in our DFT code, 3 runs (155 atoms): 25 to 27 s each on one H100.", "r²SCAN force constants by finite differences, in our DFT code, 3 runs (155 atoms): 222 to 501 s each on 8 vCPUs (AMD EPYC, Intel Xeon).", "the molecule O₂ in each method, in our DFT code (2 atoms): 53 s on one H200.", "the molecule H₂ in each method, in our DFT code (2 atoms): 69 s on one H200.", "single points in r²SCAN, HSE06, DD-PBE0, HISS, with the search for lower states, in our DFT code (155 atoms): 124 s on one H100.", "single points in HSE06, with the search for lower states, in our DFT code (155 atoms): 39 s on one H100."]}